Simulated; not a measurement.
{"formula": "NaTl2GaF6", "space_group": "Fm-3m", "property": "spin–orbit splittings at the band edges", "method": {"name": "r²SCAN with spin–orbit coupling", "program": "dft", "known_error": "In our tests on 11 semiconductors with no atom heavier than tellurium, r²SCAN's split-off energies were typically 5% under the measured ones (in Carrier and Wei, arXiv:cond-mat/0403409), while its gaps are usually too narrow, and its spin splittings have had only one test against measurement (Sakano et al., arXiv:1205.3005)."}, "notes": ["The bands, and so the gap, were made self-consistent with spin–orbit coupling, with no atom moved.", "The crystal has an inversion, which with time reversal keeps every level twofold, so no band's spins are split.", "The remaining notes are on the crystal's structure and ground state.", "Without spin–orbit coupling, the gap in r²SCAN of a halide of Tl or Pb is typically about 10% too narrow.", "With spin–orbit coupling a gap in r²SCAN is usually too narrow, so it needn't be nearer the real one than the gap without."], "structure": {"cell": {"a": 8.404}, "sites": [["Na", "4a", 0, 0, 0], ["Tl", "8c", 0.25, 0.25, 0.25], ["Ga", "4b", 0.5, 0.5, 0.5], ["F", "24e", 0.2733, 0, 0]], "relaxed_in": "r²SCAN", "starting_structure": "a calculated one from the Materials Project"}, "values": {"r²SCAN_gap_without_the_coupling_eV": 4.89, "r²SCAN_gap_with_the_coupling_eV": 4.66, "valence_top_at": "X", "conduction_bottom_at": "X", "valence_spin_splitting_meV": 0, "valence_spin_splitting_coefficient_α_eV_Å": 0, "conduction_spin_splitting_meV": 0, "conduction_spin_splitting_coefficient_α_eV_Å": 0}, "ground_state": {"method": "r²SCAN", "program": "dft", "energy_above_hull_meV_per_atom": 0, "magnetic_order": "none"}, "notes_on_the_results": {"notes": ["Without the coupling, neither edge is a threefold level that lies clear of the other bands, so no split-off energy is given."]}, "run_times": {"this_property": ["r²SCAN+SOC single point with band energies (10 atoms, 4×4×4 k-mesh, with a search for the band edges over many further k-points): 5 s on 16 vCPUs (Intel Xeon)."]}}